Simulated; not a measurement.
{"material": "amorphous Er₀.₅Sc₀.₅O₀.₉₁N₀.₃₉ on GaAs", "family": "amorphous insulators on silicon, germanium and other cubic channels", "design": {"channel": "GaAs", "host": "Sc", "guest": "Er", "share": 0.5, "nitrogen": 0.3}, "what": "one cell of amorphous Er₀.₅Sc₀.₅O₀.₉₁N₀.₃₉", "formula": "Er23Sc23N18O42", "method": "Quenched from the melt with the learned potential PET-MAD, which also gave the vibrations, and relaxed with its cell in r²SCAN (our DFT code). The gap with vibrations is from one snapshot, so its difference from the gap at rest is noisy. A gap is at Γ. It passes over one filled level for every 20 anions, and up to as many empty ones that are spread over fewer than ten atoms. The optical permittivity is from r²SCAN in VASP.", "check_against_measurements": {"summary": "This method failed its check, against internal photoemission from one group on 12 channels and photoemission from seven groups on silicon. Between channels, a change in the insulator's conduction edge over the channel's valence edge was 0.68 eV off (root mean square), where 0.5 was allowed and predicting no change gives 0.70. A change of insulator was 0.69 eV off for electrons, against 0.64, and 0.87 for holes, against 0.92. Without silica, both were about twice as far off as predicting no change. Against internal photoemission, the conduction edges of insulators other than silica lay 0.5 eV too low on silicon, on average, and 0.5 eV too high on germanium. Barriers for holes were 0.7 eV too high on average, and Al₂O₃'s and HfO₂'s on silicon 0.9 to 2.3 eV too high. Nine of the alloy channels weren't compared, SiGe among them. The channel's gap, which the barrier for electrons subtracts, is unchecked, as are the density, the permittivity and the bonds.", "properties": {}}, "known_limit": "Where our DFT code holds a lanthanide's 4f shell in the core, it uses pslibrary's PAW files with an added f projector. That projector was set by agreement with VASP, so a repeat in VASP isn't wholly independent.", "caveats": ["The learned potential treated Er as Y. DFT has Er with its 4f shell in the core, so the edges leave out any 4f levels.", "By our own rule, a cell is partly crystallised if its cations' strongest Bragg peak is over half a perfect crystal's. Glassy ones have 0.15 to 0.4 of it, and some lie between.", "The hybrid's gaps of these glasses can miss those of real films by about 2 eV either way. Silica's is 9.9 eV against a measured 8.9 (Afanas'ev and Stesmans, 2000)."], "quench_ps": 13.8, "partly_crystallised": false, "density_g_cm3": 6.587, "optical_permittivity_zz": 4.844, "gap_ev": {"r2scan": 2.512, "hse06": 3.195, "dielectric_dependent_pbe0": 3.609, "dielectric_dependent_pbe0_with_vibrations": 3.528}, "cations": {"Er": {"anions_around": 6.0, "median_bond_angstrom": 2.275}, "Sc": {"anions_around": 5.217, "median_bond_angstrom": 2.133}}, "largest_force_left_ev_angstrom": 0.026, "structure_from_learned_potential": {"lattice_angstrom": [[11.471, 0.0, 0.0], [0.0, 11.471, 0.0], [0.0, 0.0, 11.471]], "sites_fractional": [["Sc", 0.7362, 0.1937, 0.2051], ["Sc", 0.3301, 0.0671, 0.6473], ["Er", 0.5684, 0.7143, 0.9847], ["Sc", 0.224, 0.3028, 0.2871], ["N", 0.916, 0.5513, 0.1354], ["Sc", 0.8378, 0.6472, 0.0065], ["Sc", 0.1606, 0.9972, 0.132], ["Er", 0.2552, 0.9809, 0.3825], ["N", 0.1753, 0.0384, 0.5592], ["O", 0.449, 0.5114, 0.2354], ["O", 0.1662, 0.3316, 0.6269], ["Sc", 0.8061, 0.8837, 0.719], ["N", 0.3781, 0.671, 0.9769], ["Sc", 0.7353, 0.4969, 0.1972], ["N", 0.3355, 0.9326, 0.1948], ["O", 0.4703, 0.7478, 0.6603], ["O", 0.565, 0.8155, 0.1445], ["O", 0.9351, 0.539, 0.6358], ["O", 0.3811, 0.2838, 0.3882], ["Er", 0.0447, 0.1739, 0.5638], ["Sc", 0.2147, 0.7388, 0.0148], ["Er", 0.5381, 0.5484, 0.401], ["N", 0.574, 0.1671, 0.284], ["N", 0.895, 0.02, 0.6021], ["O", 0.0139, 0.1555, 0.7781], ["Sc", 0.3288, 0.3692, 0.5397], ["Er", 0.9145, 0.208, 0.9757], ["Er", 0.0203, 0.6728, 0.7565], ["O", 0.3458, 0.9228, 0.7513], ["Er", 0.5222, 0.0115, 0.1853], ["Er", 0.9967, 0.7525, 0.2469], ["N", 0.684, 0.5694, 0.0353], ["N", 0.0534, 0.2868, 0.3839], ["N", 0.5343, 0.3058, 0.8949], ["N", 0.6644, 0.824, 0.8531], ["O", 0.8408, 0.7953, 0.1196], ["Er", 0.8387, 0.646, 0.4765], ["O", 0.7828, 0.0508, 0.8358], ["O", 0.1921, 0.9108, 0.9729], ["Sc", 0.7836, 0.9802, 0.4496], ["Er", 0.8184, 0.9336, 0.9876], ["O", 0.9055, 0.5529, 0.8758], ["O", 0.6608, 0.3443, 0.1222], ["O", 0.6954, 0.634, 0.3037], ["Er", 0.5171, 0.1532, 0.4657], ["Er", 0.2287, 0.6405, 0.3766], ["O", 0.0233, 0.3494, 0.9174], ["Er", 0.5549, 0.3237, 0.7038], ["O", 0.6663, 0.915, 0.6038], ["N", 0.2219, 0.6835, 0.1874], ["Er", 0.0509, 0.4509, 0.5098], ["O", 0.2021, 0.6199, 0.6669], ["O", 0.6426, 0.3974, 0.3518], ["O", 0.6379, 0.9229, 0.3473], ["O", 0.1971, 0.8125, 0.4574], ["Sc", 0.8217, 0.1547, 0.7037], ["Er", 0.5359, 0.8342, 0.4805], ["O", 0.4194, 0.7153, 0.3769], ["Sc", 0.5754, 0.6036, 0.6701], ["O", 0.876, 0.4621, 0.3922], ["N", 0.8295, 0.1316, 0.3622], ["Sc", 0.5485, 0.8997, 0.7375], ["Sc", 0.6126, 0.1358, 0.9218], ["Sc", 0.9895, 0.1539, 0.279], ["O", 0.0366, 0.6303, 0.3979], ["Sc", 0.9814, 0.4143, 0.2487], ["Er", 0.0696, 0.9763, 0.8337], ["N", 0.1378, 0.6149, 0.9181], ["Sc", 0.507, 0.3245, 0.2388], ["O", 0.8925, 0.7648, 0.6249], ["O", 0.2681, 0.1414, 0.8733], ["O", 0.4058, 0.2286, 0.6212], ["Er", 0.3664, 0.987, 0.9269], ["O", 0.8941, 0.3058, 0.6197], ["Er", 0.7866, 0.3021, 0.453], ["Er", 0.1595, 0.2835, 0.8109], ["O", 0.1773, 0.1385, 0.2365], ["Er", 0.0223, 0.879, 0.5317], ["N", 0.4172, 0.989, 0.5048], ["Er", 0.2781, 0.7947, 0.6303], ["O", 0.9277, 0.8393, 0.8584], ["N", 0.4673, 0.4768, 0.6006], ["O", 0.7238, 0.0816, 0.0706], ["Sc", 0.3927, 0.766, 0.2031], ["O", 0.2838, 0.3995, 0.914], ["O", 0.5208, 0.0602, 0.7945], ["Sc", 0.722, 0.7966, 0.2548], ["O", 0.6696, 0.2146, 0.5898], ["O", 0.9939, 0.0362, 0.016], ["O", 0.3558, 0.3157, 0.1426], ["N", 0.9077, 0.2702, 0.166], ["Sc", 0.3855, 0.2541, 0.978], ["O", 0.2293, 0.4577, 0.4212], ["N", 0.8633, 0.8238, 0.3786], ["Er", 0.3129, 0.5042, 0.1053], ["O", 0.6793, 0.4799, 0.7541], ["O", 0.7815, 0.2927, 0.8575], ["Er", 0.2994, 0.5636, 0.8217], ["O", 0.1074, 0.8394, 0.7026], ["O", 0.0735, 0.9313, 0.2627], ["N", 0.4742, 0.1047, 0.0258], ["Sc", 0.0422, 0.4932, 0.008], ["O", 0.6486, 0.6536, 0.5272], ["Sc", 0.6659, 0.406, 0.9517], ["Sc", 0.8526, 0.4353, 0.7526], ["O", 0.1422, 0.4244, 0.1667]]}, "structure_after_r2scan": {"lattice_angstrom": [[11.413, -0.09, -0.215], [-0.09, 11.429, 0.286], [-0.215, 0.286, 11.23]], "sites_fractional": [["Sc", 0.7365, 0.196, 0.209], ["Sc", 0.2878, 0.071, 0.628], ["Er", 0.5636, 0.7292, 0.9745], ["Sc", 0.2234, 0.2971, 0.2901], ["N", 0.9166, 0.555, 0.1303], ["Sc", 0.8429, 0.6593, 0.9913], ["Sc", 0.1469, 0.0109, 0.113], ["Er", 0.2527, 0.9674, 0.3628], ["N", 0.1472, 0.0425, 0.4995], ["O", 0.4546, 0.5239, 0.2299], ["O", 0.1671, 0.341, 0.635], ["Sc", 0.8065, 0.8584, 0.711], ["N", 0.3716, 0.6799, 0.9806], ["Sc", 0.7346, 0.5073, 0.1922], ["N", 0.34, 0.9309, 0.1695], ["O", 0.4769, 0.7533, 0.6745], ["O", 0.5696, 0.8214, 0.134], ["O", 0.9424, 0.5199, 0.6384], ["O", 0.3821, 0.2857, 0.3939], ["Er", 0.0316, 0.1652, 0.5705], ["Sc", 0.2019, 0.7347, 0.0159], ["Er", 0.5422, 0.5554, 0.3986], ["N", 0.5702, 0.166, 0.284], ["N", 0.8991, 0.0006, 0.6134], ["O", 0.1352, 0.1118, 0.7339], ["Sc", 0.326, 0.3696, 0.5424], ["Er", 0.9045, 0.2003, 0.9865], ["Er", 0.0254, 0.661, 0.7526], ["O", 0.3638, 0.9531, 0.7613], ["Er", 0.523, 0.0089, 0.1822], ["Er", 0.9947, 0.7498, 0.2435], ["N", 0.6813, 0.5865, 0.0226], ["N", 0.0534, 0.2907, 0.3902], ["N", 0.5191, 0.3227, 0.8952], ["N", 0.6656, 0.8529, 0.8545], ["O", 0.8416, 0.7984, 0.1161], ["Er", 0.8411, 0.6403, 0.4739], ["O", 0.8562, 0.0644, 0.8393], ["O", 0.1682, 0.9021, 0.9654], ["Sc", 0.7841, 0.9742, 0.4461], ["Er", 0.8063, 0.9359, 0.9804], ["O", 0.9033, 0.5468, 0.8736], ["O", 0.6596, 0.3528, 0.1256], ["O", 0.7022, 0.6351, 0.3069], ["Er", 0.5038, 0.1503, 0.4666], ["Er", 0.2344, 0.6475, 0.3865], ["O", 0.0061, 0.3338, 0.886], ["Er", 0.5526, 0.3165, 0.7017], ["O", 0.6668, 0.9368, 0.6007], ["N", 0.2238, 0.678, 0.1928], ["Er", 0.0574, 0.4525, 0.5077], ["O", 0.2077, 0.6268, 0.6761], ["O", 0.6428, 0.4051, 0.3574], ["O", 0.6352, 0.916, 0.3468], ["O", 0.208, 0.8088, 0.4735], ["Sc", 0.7759, 0.1234, 0.6858], ["Er", 0.5315, 0.8355, 0.4877], ["O", 0.4257, 0.7199, 0.3737], ["Sc", 0.5743, 0.599, 0.671], ["O", 0.8782, 0.4637, 0.3922], ["N", 0.8309, 0.1341, 0.3735], ["Sc", 0.5493, 0.9391, 0.7376], ["Sc", 0.6194, 0.1648, 0.931], ["Sc", 0.9956, 0.1533, 0.2938], ["O", 0.0405, 0.6362, 0.4064], ["Sc", 0.9807, 0.4135, 0.2488], ["Er", 0.0396, 0.9692, 0.8287], ["N", 0.1379, 0.5997, 0.9236], ["Sc", 0.5123, 0.3326, 0.2466], ["O", 0.8961, 0.7481, 0.6235], ["O", 0.2414, 0.1435, 0.9575], ["O", 0.3936, 0.2179, 0.6296], ["Er", 0.3418, 0.9869, 0.948], ["O", 0.8762, 0.2737, 0.6363], ["Er", 0.7841, 0.3039, 0.4544], ["Er", 0.1659, 0.2753, 0.8208], ["O", 0.1739, 0.1355, 0.2393], ["Er", 0.0296, 0.8749, 0.5248], ["N", 0.404, 0.9822, 0.51], ["Er", 0.2864, 0.8018, 0.6492], ["O", 0.915, 0.8132, 0.865], ["N", 0.4685, 0.4764, 0.5934], ["O", 0.7357, 0.0892, 0.0681], ["Sc", 0.3956, 0.7598, 0.1921], ["O", 0.2777, 0.3945, 0.9216], ["O", 0.6092, 0.1066, 0.7672], ["Sc", 0.7225, 0.799, 0.2511], ["O", 0.652, 0.225, 0.5681], ["O", 0.9915, 0.0344, 0.0238], ["O", 0.3555, 0.3216, 0.1546], ["N", 0.9087, 0.2691, 0.1683], ["Sc", 0.3824, 0.2536, 0.9979], ["O", 0.23, 0.4629, 0.4179], ["N", 0.8672, 0.8249, 0.377], ["Er", 0.303, 0.5062, 0.1125], ["O", 0.6818, 0.472, 0.75], ["O", 0.7639, 0.2921, 0.8845], ["Er", 0.2995, 0.5605, 0.8327], ["O", 0.1118, 0.842, 0.7079], ["O", 0.0878, 0.9123, 0.2503], ["N", 0.4804, 0.0982, 0.0111], ["Sc", 0.0309, 0.4778, 0.0001], ["O", 0.6504, 0.6637, 0.5305], ["Sc", 0.6584, 0.4216, 0.9445], ["Sc", 0.8606, 0.4132, 0.7617], ["O", 0.1365, 0.4164, 0.1612]]}, "run_times": ["r²SCAN and HSE06 on the channel's crystal in our DFT code (8 atoms): 46 s on 16 vCPUs (Intel Xeon).", "melt, quench and vibrations of the glass with PET-MAD, 6 runs (106 atoms): 970 to 2,035 s each on 4 vCPUs (Intel Xeon).", "r²SCAN relaxation of the glass in our DFT code, 6 runs (106 atoms): 357 to 1,225 s each on 16 vCPUs (AMD EPYC, Intel Xeon).", "levels of the glass in our DFT code, once with HSE06 and twice with dielectric-dependent PBE0, 6 runs (106 atoms): 338 to 876 s each on 16 vCPUs (AMD EPYC, Intel Xeon).", "melt and quench of the insulator on the channel with PET-MAD, 10 runs (232 atoms): 722 to 2,014 s each on 16 vCPUs (AMD EPYC, Intel Xeon).", "r²SCAN relaxation of the stack in our DFT code, 10 runs (232 atoms): 380 to 943 s each on 16 vCPUs (AMD EPYC, Intel Xeon)."]}